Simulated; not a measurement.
{"formula": "Ca2MgWN4", "space_group": "Pmn2_1", "property": "electric field gradients and quadrupole couplings", "method": {"name": "r²SCAN", "program": "dft", "known_error": "In our tests on 74 crystals, 83 quadrupole couplings of various elements lay typically 10% from the measured ones, and within 25% four times in five, though small ones can be far off."}, "notes": ["The gradients are for atoms at rest. Vzz is the tensor's principal value of largest size. A coupling is the size of eQVzz/h, for the isotope's tabulated quadrupole moment Q (Stone, IAEA, INDC(NDS)-0833, 2021). A site's number counts its element's sites in the structure's order.", "Spin–orbit coupling is left out, which can move the gradients at and beside W. In our tests it moved some heavy elements' by next to nothing, and Bi's in Bi₂Se₃ by over half.", "We haven't compared a gradient at W with measurement, so the known error doesn't cover it.", "The remaining notes are on the crystal's structure and ground state.", "The gap in r²SCAN is typically 20 to 30% too narrow, by our tests."], "caution": "Some of these results are doubtful; see the notes after them.", "structure": {"cell": {"a": 7.071, "b": 6.418, "c": 5.427}, "sites": [["Ca", "4b", 0.2471, 0.1762, 0], ["Mg", "2a", 0, 0.3476, 0.4828], ["W", "2a", 0, 0.6616, 0.9754], ["N", "2a", 0, 0.3936, 0.104], ["N", "2a", 0, 0.6379, 0.6376], ["N", "4b", 0.2273, 0.8069, 0.0517]], "relaxed_in": "r²SCAN", "starting_structure": "a calculated one from the Alexandria database"}, "values": {"sites": {"Ca": {"Vzz_1e21_V_per_m2": -2.8, "asymmetry": 0.26, "isotope": "43Ca", "quadrupole_coupling_size_MHz": 2.76, "highest_NQR_line_MHz": 0.587}, "Mg": {"Vzz_1e21_V_per_m2": -0.61, "asymmetry": 0.9, "isotope": "25Mg", "quadrupole_coupling_size_MHz": 2.95, "highest_NQR_line_MHz": 0.793}, "W": {"Vzz_1e21_V_per_m2": 18.0, "asymmetry": 0.51}, "N1": {"Vzz_1e21_V_per_m2": 0.93, "asymmetry": 0.07, "Vzz_axis": "at 76° to its shortest bond (to W)", "isotope": "14N", "quadrupole_coupling_size_MHz": 0.458, "highest_NQR_line_MHz": 0.351}, "N2": {"Vzz_1e21_V_per_m2": 0.78, "asymmetry": 0.57, "Vzz_axis": "at 77° to its shortest bond (to W)", "isotope": "14N", "quadrupole_coupling_size_MHz": 0.387, "highest_NQR_line_MHz": 0.345}, "N3": {"Vzz_1e21_V_per_m2": 1.41, "asymmetry": 0.93, "Vzz_axis": "at 58° to its shortest bond (to W)", "isotope": "14N", "quadrupole_coupling_size_MHz": 0.698, "highest_NQR_line_MHz": 0.685}}}, "ground_state": {"method": "r²SCAN", "program": "dft", "energy_above_hull_meV_per_atom": 35, "magnetic_order": "none"}, "notes_on_the_results": {"notes": ["By Löwdin's projections, N1's p orbital along the axis of Vzz holds 1.49 electrons, and the two across it 1.46 each on average; N2's p orbital along the axis of Vzz holds 1.46 electrons, and the two across it 1.45 each on average; N3's p orbital along the axis of Vzz holds 1.46 electrons, and the two across it 1.47 each on average. These counts move charge from anions to cations, so they compare only between sites with like neighbours, and to about 0.03 electron. In our tests an imbalance of under 0.2 electron followed the gradient poorly.", "Where the asymmetry is near 1, Vzz's sign and axis say little."]}, "run_times": {"this_property": ["r²SCAN single point with electric field gradients (16 atoms, 160 k-points): 17 s on 4 vCPUs (AMD EPYC).", "r²SCAN single point (16 atoms, 160 k-points): 23 s on 4 vCPUs (AMD EPYC).", "Together these used 2.7 vCPU-minutes."]}}